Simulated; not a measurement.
{"formula": "MgCrO4", "space_group": "Cmcm", "property": "band gap", "method": {"name": "HSE06, without phonons or spin–orbit coupling, but for the values that name the coupling", "program": "dft", "known_error": "We have no test on chromates, and in our tests on 35 oxides of other early transition metals with wide gaps, HSE06 lay 1.0 eV above the measured edge of absorption on average."}, "notes": ["The chromate ion also absorbs light below this gap, by an excitation within the ion, so the gap is no edge of absorption.", "Coordinates of k are in the reciprocal axes of the conventional cell."], "values": {"band_gap_eV": 3.78, "gap_type": "indirect", "valence_top_at": "Γ", "conduction_bottom_at": "zone-boundary point k = (0, 1, 0)", "least_direct_gap_eV": 3.88, "least_direct_gap_at": "Γ", "band_gap_with_spin_orbit_eV": 3.78}, "structure": {"cell": {"a": 5.484, "b": 8.315, "c": 6.344}, "sites": [["Mg", "4a", 0, 0, 0], ["Cr", "4c", 0, 0.3587, 0.25], ["O", "8f", 0, 0.2467, 0.0438], ["O", "8g", 0.2478, 0.973, 0.25]], "relaxed_in": "r²SCAN", "starting_structure": "a calculated one from the Materials Project"}, "ground_state": {"method": "r²SCAN", "program": "dft", "energy_above_hull_meV_per_atom": 0, "band_gap_eV": 2.67, "magnetic_order": "none"}, "notes_on_the_results": {"notes": ["Spin–orbit coupling doesn't change the gap in r²SCAN on this structure, and so is taken not to change HSE06's."]}, "run_times": {"this_property": ["HSE06 single point with band energies (12 atoms, 84 k-points, bands at 1 k-point): 29 s on 16 vCPUs (AMD EPYC).", "r²SCAN+SOC single point with band energies (12 atoms, 60 k-points, with a search for the band edges): 82 s on 16 vCPUs (Intel Xeon).", "Together these used 30 vCPU-minutes.", "Of these, the runs added for a study of the band edges with spin–orbit coupling used 22 vCPU-minutes."]}}